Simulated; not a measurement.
{"formula": "NiRhF6", "space_group": "R-3", "property": "refractive index and optical absorption", "method": {"name": "r²SCAN+U by independent particles, moved to HSE06's gap, without excitons, local fields, phonons or spin–orbit coupling", "program": "dft", "known_error": "We have no test on magnets, and in our tests on 54 other crystals with direct gaps over 1.2 eV, it missed the refractive index measured below the gap by 3% on average."}, "notes": ["HSE06 can hold up moments and open a false gap in a compound that is really a metal, as many with one d electron or a mixed valence are.", "The onsets share the error of HSE06's gap. In our tests on 44 magnetic insulators of 3d metals, HSE06 missed the measured gap, mostly an edge of absorption, by 0.7 eV on average, and was usually too wide.", "Coordinates of k are in the reciprocal axes of the conventional cell.", "The remaining notes are on the crystal's structure and ground state.", "r²SCAN+U can choose the wrong magnetic order, or give one to a crystal that really has none."], "caution": "Some of these results are doubtful; see the notes after them.", "values": {"refractive_index_at_long_wavelengths": 1.86, "electronic_permittivity": 3.46, "refractive_index_at_589_nm": 2.08, "refractive_index_at_589_nm_by_polarisation": {"across c": 2.03, "along c": 2.19}, "birefringence_at_long_wavelengths": 0.05, "birefringence_at_589_nm": 0.157, "abbe_number": null, "onset_of_direct_absorption_at_1_per_μm_eV": 2.21, "onset_above_band_gap_eV": 0.09, "onset_of_direct_absorption_at_10_per_μm_eV": 2.28, "direct_absorption_at_589_nm_per_μm": 0, "efficiency_of_an_ideal_solar_cell_0.5_μm_thick_by_direct_absorption_percent": 9.8}, "structure": {"cell": {"a": 4.933, "c": 13.535}, "sites": [["Ni", "3a", 0, 0, 0], ["Rh", "3b", 0, 0, 0.5], ["F", "18f", 0.01, 0.3584, 0.2495]], "relaxed_in": "r²SCAN+U (U = 2.4 eV on Ni)", "starting_structure": "a calculated one from the Materials Project"}, "ground_state": {"method": "r²SCAN+U", "program": "dft", "energy_above_hull_meV_per_atom": 0, "magnetic_order": "ferromagnetic"}, "notes_on_the_results": {"notes": ["Every transition is moved up by 1.73 eV, which makes the least direct gap 2.21 eV, as in HSE06. The band gap in HSE06 is 2.12 eV, and without phonons nothing is absorbed between the two.", "The transition across r²SCAN+U's least direct gap, at the zone-boundary point k = (0.5, 0, 0.5), is forbidden or nearly so: its Kane energy 2|p|²/m is under 0.01 eV. No transition at that point up to 3.0 eV higher has a mean Kane energy of 1 eV. But absorption is strong just above that gap, so the transition across the least direct gap doesn't describe the edge.", "Up to 9 eV, the mean ε₂, smoothed, has 5 peaks, of which the lowest in energy and the most prominent are 1.6 at 2.4 eV, 3.0 at 3.5 eV, 3.4 at 4.9 eV and 4.3 at 5.9 eV.", "The mean index doesn't rise from 656 nm to 486, where it is 1.98 and 1.52, so it has no Abbe number.", "Sunlight (AM1.5G) offers 12.1 mA/cm² above the band gap of 2.12 eV, of which a film 500 nm thick on a mirror, with no reflection at its front, absorbs 5.9. With only the radiative loss of a perfect absorber with that gap, a film's efficiency would be 9.8%. That is as uncertain as the absorption near the edge.", "The shift exceeds the gap that it corrects, so the strength of the absorption near the edge is uncertain. Where that absorption is strong, the index is uncertain too, even at long wavelengths. In a magnet one shift for all transitions is crude, and those within an ion's own shell, which colour many such crystals, are missing.", "The remaining notes are on the crystal's structure and ground state.", "The crystal has moments on Rh, which has no U, and in our tests on such compounds the gap in r²SCAN+U was typically a third of HSE06's.", "The ground state leaves out spin–orbit coupling, which is strong on Rh, and can change or remove the moments, and with them the order and any gap."]}, "run_times": {"this_property": ["HSE06 single point with band energies (8 atoms, 81 k-points, bands at 4 k-points, spin-polarised): 54 s on 16 vCPUs (Intel Xeon).", "r²SCAN+U single point with independent-particle optics, 2 runs (8 atoms, 8×8×8 k-mesh, spin-polarised): 32 s (1 k-point for the optics, 20 empty bands) and 6.2 min (33 empty bands) on 4 vCPUs (AMD EPYC).", "Together these used 41 vCPU-minutes."]}}